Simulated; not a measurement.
{"formula": "C8H10CoN4O6S2", "space_group": "P-1", "property": "band gap", "method": {"name": "HSE06, without phonons or spin–orbit coupling", "program": "dft", "known_error": "In our tests on 44 magnetic insulators of 3d metals, HSE06 missed the measured gap, mostly an edge of absorption, by 0.7 eV on average, and was usually too wide."}, "notes": ["The least direct gap is taken within one spin.", "HSE06's band edges were sought on its k-mesh, at points where the ground state's bands lie at or near their edges, and where its own levels pointed to a narrower gap. So a place that symmetry doesn't fix is usually taken from those bands, and is only rough.", "Excitations within a partly filled d shell can absorb light far below this gap.", "Coordinates of k are in the reciprocal axes of the conventional cell.", "The remaining notes are on the crystal's structure and ground state.", "r²SCAN+rVV10 can choose the wrong magnetic order, or give one to a crystal that really has none."], "caution": "The crystal's structure or ground state is in some doubt; see the notes after the results.", "values": {"band_gap_eV": 3.69, "gap_type": "indirect", "valence_top_at": "zone-boundary point k = (0.5, −0.5, 0)", "conduction_bottom_at": "Γ", "least_direct_gap_eV": 3.79, "least_direct_gap_at": "near k = (0.33, −0.33, 0)"}, "structure": {"cell": {"a": 6.889, "b": 6.9, "c": 7.219, "alpha": 91.38, "beta": 103.83, "gamma": 114.4}, "sites": [["Co", "1a", 0, 0, 0], ["C", "2i", 0.1071, 0.7993, 0.6533], ["C", "2i", 0.1831, 0.6519, 0.7285], ["C", "2i", 0.2617, 0.8003, 0.3849], ["C", "2i", 0.3112, 0.591, 0.6391], ["O", "2i", -0.0005, 0.8788, 0.7242], ["O", "2i", 0.2424, 0.2843, 0.9875], ["O", "2i", 0.4009, 0.4678, 0.702], ["N", "2i", 0.1486, 0.8643, 0.4808], ["N", "2i", 0.346, 0.6689, 0.4693], ["H", "2i", 0.089, 0.9688, 0.4151], ["H", "2i", 0.1531, 0.5937, 0.861], ["H", "2i", 0.2966, 0.3362, 0.8747], ["H", "2i", 0.362, 0.3648, 0.1031], ["H", "2i", 0.4388, 0.6198, 0.4032], ["S", "2i", 0.2997, 0.8821, 0.1728]], "relaxed_in": "r²SCAN+rVV10", "starting_structure": "a measured one from the Crystallography Open Database"}, "ground_state": {"method": "r²SCAN+rVV10", "program": "dft", "energy_above_hull_meV_per_atom": 133, "band_gap_eV": 1.75, "magnetic_order": "ferromagnetic", "kind_of_order_is_decided_in_this_method": false}, "notes_on_the_results": {"notes": ["Both edges belong to the minority spin.", "The remaining notes are on the crystal's structure and ground state.", "The magnetic order is undecided, since the lowest states are too close to rank with confidence.", "The gap depends on the order: in r²SCAN+rVV10 and on the same k-points, another state, with opposed spins and no net moment, has a gap that is 0.06 eV wider."]}, "run_times": {"this_property": ["HSE06 single point with band energies (31 atoms, 3×3×3 k-mesh, bands at 8 k-points, spin-polarised): 88 s on 16 vCPUs (AMD EPYC)."]}}